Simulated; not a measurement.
{"formula": "HfZrNi", "space_group": "Ima2", "property": "electric field gradients and quadrupole couplings", "method": {"name": "r²SCAN", "program": "our DFT code", "known_error": "In our tests on 74 crystals, 83 quadrupole couplings of various elements lay typically 10% from the measured ones, and within 25% four times in five, though small ones can be far off."}, "notes": ["The gradients are for atoms at rest. Vzz is the tensor's principal value of largest size. A coupling is the size of eQVzz/h, for the isotope's tabulated quadrupole moment Q (Stone, IAEA, INDC(NDS)-0833, 2021).", "Spin–orbit coupling is left out, which can move the gradients at and beside Hf. In our tests it moved some heavy elements' by next to nothing, and Bi's in Bi₂Se₃ by over half.", "The gradient at Ni is less sure than the known error says. In our repeats of gradients over 0.3 × 10²¹ V/m² that passed our other checks, our DFT code's and VASP's sizes differed by over a quarter at 17 of 48 sites of Ni and 12 of 44 of Ir, against 4% of all others."], "caution": "Some of these results are doubtful; see the notes after them.", "structure": {"cell": {"a": 5.237, "b": 6.451, "c": 6.4}, "sites": [["Hf", "4b", 0.25, 0.1649, 0], ["Zr", "4b", 0.25, 0.6638, 0.1706], ["Ni", "4a", 0, 0, 0.3325]], "relaxed_in": "r²SCAN", "starting_structure": "a calculated one from the Alexandria database"}, "values": {"sites": {"Hf": {"Vzz_1e21_V_per_m2": -18.0, "asymmetry": 0.6, "Vzz_axis": "at 34° to its shortest bond (to Ni)", "isotope": "177Hf", "quadrupole_coupling_size_MHz": 1464, "highest_NQR_line_MHz": 302}, "Zr": {"Vzz_1e21_V_per_m2": -7.47, "asymmetry": 0.64, "isotope": "91Zr", "quadrupole_coupling_size_MHz": 31.8, "highest_NQR_line_MHz": 8.93}, "Ni": {"Vzz_1e21_V_per_m2": -0.62, "asymmetry": 0.84, "isotope": "61Ni", "quadrupole_coupling_size_MHz": 2.42, "highest_NQR_line_MHz": 1.34}}}, "ground_state": {"method": "r²SCAN", "program": "our DFT code", "energy_above_hull_meV_per_atom": 26, "magnetic_order": "none"}, "notes_on_the_results": {"notes": ["At Zr and Ni, a coarser mesh of k-points may change the gradient by up to a quarter, or by 0.04 × 10²¹ V/m² where it is small.", "Where the asymmetry is near 1, Vzz's sign and axis say little.", "The remaining notes are on the crystal's structure and ground state.", "Another structure of this formula, one from Alexandria in space group Fmmm, lies 7 meV per atom below the crystal."]}, "run_times": {"this_property": ["Our DFT code, r²SCAN single point with electric field gradients (6 atoms, 4,000 k-points): 40 s on 16 vCPUs (AMD EPYC).", "Our DFT code, r²SCAN single point with electric field gradients (6 atoms, 12×12×12 k-mesh): 80 s on 4 vCPUs (Intel Xeon).", "Together these used 16 vCPU-minutes."]}}